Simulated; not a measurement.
{"formula": "LaMg9Zn2", "space_group": "I4_1/amd", "property": "plasma frequency and Fermi velocity", "method": {"name": "r²SCAN", "program": "The DFT code and BoltzTraP2 26.3.1", "known_error": "In our tests on 28 metals, its plasma frequencies missed the measured ones by 13% in the median and were mostly too high, most of all in the magnets Fe and FeSn, at 1.7 and 2.6 times the measured."}, "notes": ["BoltzTraP2 interpolated the bands from 714 irreducible k-points. The sums over the Fermi surface are at 300 K, without spin–orbit coupling. The plasma frequency is Drude's, unscreened. All electrons are taken to have one mean free path λ, which isn't calculated. Correlations that make electrons heavier are left out."], "structure": {"origin_choice": 2, "cell": {"a": 11.898, "c": 7.581}, "sites": [["La", "4a", 0, 0.75, 0.125], ["Mg", "4b", 0, 0.25, 0.375], ["Mg", "32i", 0.1224, 0.051, 0.1856], ["Zn", "8d", 0, 0, 0.5]], "relaxed_in": "r²SCAN", "starting_structure": "a calculated one from the Alexandria database"}, "values": {"plasma_frequency_eV": 2.98, "rms_fermi_velocity_1e5_m_per_s": 4.43, "resistivity_times_mean_free_path_1e-16_ohm_m2": 27.1, "lowest_plasma_frequency_eV": 2.79, "highest_plasma_frequency_eV": 3.32, "resistivity_times_mean_free_path_along_best_axis_1e-16_ohm_m2": 23.6, "resistivity_times_mean_free_path_along_worst_axis_1e-16_ohm_m2": 29.2}, "ground_state": {"method": "r²SCAN", "program": "dft", "energy_above_hull_meV_per_atom": 15, "magnetic_order": "none"}, "notes_on_the_results": {"notes": ["The plasma frequency is 2.79 eV in the ab plane and 3.32 along c, with a root mean square of 2.98. On their own k-mesh, these sums have 0.39 states per eV and atom at the Fermi level.", "The resistivity times λ is 29.2 × 10⁻¹⁶ Ω m² in the ab plane and 23.6 along c, with a harmonic mean of 27.1."]}, "run_times": {"this_property": ["r²SCAN single point with band energies, 9 runs (24 atoms, 96 k-points): from 11 s (bands at 51 k-points) to 1.8 min (bands at 320 k-points) on 16 vCPUs, summing to 6.8 min.", "BoltzTraP2, band interpolation and Boltzmann transport, 5 runs (24 atoms, 9 bands): from 2 s (26 irreducible k-points) to 7 s (714 irreducible k-points) on 4 vCPUs (Intel Xeon), summing to 21 s.", "Together these used 1.8 vCPU-hours."]}}